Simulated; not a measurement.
{"formula": "NaBeGaCl4", "space_group": "P2_1/m", "property": "refractive index and optical absorption", "method": {"name": "r²SCAN by independent particles, moved to HSE06's gap, without excitons, local fields, phonons or spin–orbit coupling", "program": "dft", "known_error": "In our tests on 54 crystals with direct gaps over 1.2 eV, it missed the refractive index measured below the gap by 3% on average, while Abbe numbers were about a quarter too high, and absorption near the edge was often only half the measured."}, "notes": ["Local fields would lower the index and the absorption most for light polarised perpendicular to its layers. In our tests on four layered semiconductors, that index less the one within the layers was 0.2 to 0.6 too high, so a large birefringence may be half the real one, and a small one many times too small or of the wrong sign.", "The onsets rest on HSE06's gap, which is too narrow in such halides, and leave out excitons, which lower a real edge and so take back part of that error. In our tests on five, that gap lay from 1.5 eV under the measured edge of absorption to 0.3 above it.", "Coordinates of k are in the reciprocal axes of the conventional cell.", "The remaining notes are on the crystal's structure and ground state.", "The gap of a halide in r²SCAN is typically 25 to 35% too narrow, by our tests."], "values": {"refractive_index_at_long_wavelengths": 1.79, "electronic_permittivity": 3.21, "refractive_index_at_589_nm": 1.83, "refractive_index_at_589_nm_by_polarisation": {"at 5° from a": 1.81, "along b": 1.83, "nearly perpendicular to the ab plane": 1.85}, "birefringence_at_long_wavelengths": 0.036, "birefringence_at_589_nm": 0.041, "abbe_number": 28, "onset_of_direct_absorption_at_1_per_μm_eV": 5.4, "onset_above_band_gap_eV": 0.26, "onset_of_direct_absorption_at_10_per_μm_eV": 5.49, "direct_absorption_at_589_nm_per_μm": 0, "efficiency_of_an_ideal_solar_cell_0.5_μm_thick_by_direct_absorption_percent": 0.0}, "structure": {"cell": {"a": 6.487, "b": 6.649, "c": 8.107, "beta": 108.09}, "sites": [["Na", "2e", 0.2291, 0.25, 0.0636], ["Be", "2e", 0.7727, 0.25, 0.1872], ["Ga", "2e", 0.2578, 0.25, 0.5989], ["Cl", "2e", 0.5957, 0.25, 0.3501], ["Cl", "2e", 0.5859, 0.25, 0.9337], ["Cl", "4f", 0.0262, 0.5065, 0.77]], "relaxed_in": "r²SCAN", "starting_structure": "a calculated one from the Alexandria database"}, "ground_state": {"method": "r²SCAN", "program": "dft", "energy_above_hull_meV_per_atom": 73, "magnetic_order": "none"}, "notes_on_the_results": {"notes": ["Every transition is moved up by 0.59 eV, which makes the least direct gap 5.39 eV, as in HSE06. The band gap in HSE06 is 5.14 eV, and without phonons nothing is absorbed between the two.", "The transition across r²SCAN's least direct gap, at a point near k = (0.01, 0.37, 0.48), is allowed: its Kane energy 2|p|²/m is 1.03 eV, as a mean over polarisations.", "Some polarisation reaches 1 per μm at 5.39 eV, and at 5.47 eV all of them do, a spread of 0.08 eV. The first polarisation lies nearly perpendicular to the ab plane and the last at 11° from a, 87° apart.", "Up to 12 eV, the mean ε₂, smoothed by 0.1 eV, has a peak of 5.1 at 6.5 eV."]}, "run_times": {"this_property": ["HSE06 single point with band energies (14 atoms, 3×3×3 k-mesh, bands at 11 k-points): 37 s on 16 vCPUs (Intel Xeon).", "r²SCAN single point with independent-particle optics (14 atoms, 60 k-points, 114 bands, k·p interpolation between the k-points): 2.2 min on 4 vCPUs (Intel Xeon).", "r²SCAN single point with independent-particle optics (14 atoms, 60 k-points, 1 k-point for the optics, 36 empty bands): 39 s on 4 vCPUs (Intel Xeon).", "Together these used 21 vCPU-minutes."]}}